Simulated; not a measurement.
{"formula": "CaLaBiFeO6", "space_group": "Pc", "property": "Bader charges", "method": {"name": "r²SCAN+U (U = 2.5 eV on Fe), with Bader's analysis of the density", "program": "our DFT code", "known_error": "In our tests on over 100 crystals, our DFT code's and VASP's mean charges of an element differed by 0.01 e in the median, and by about 0.3 e at most, in perchlorates, where our DFT code's match a calculation with all the electrons."}, "notes": ["A Bader charge is not an oxidation state: in a salt it's usually smaller, and in an alloy it also counts how the atoms share the space.", "Our own script averages the atoms' charges, and gives any maximum of the density on a bond between two like atoms of a non-metal or metalloid to those atoms.", "Electrons between the atoms, as in an electride, count as an atom's unless the density has a maximum there.", "The values leave out spin–orbit coupling.", "The remaining notes are on the crystal's structure and ground state.", "r²SCAN+U can choose the wrong magnetic order, or give one to a crystal that really has none."], "caution": "The crystal's structure or ground state is in some doubt; see the notes after the results.", "structure": {"cell": {"a": 5.639, "b": 5.856, "c": 9.847, "beta": 124.48}, "sites": [["Ca", "2a", 0, 0.1933, 0], ["La", "2a", 0.4695, 0.3031, 0.501], ["Bi", "2a", 0.732, 0.2469, 0.2497], ["Fe", "2a", 0.2333, 0.2488, 0.752], ["O", "2a", -0.0012, 0.4386, 0.8063], ["O", "2a", 0.1057, 0.0339, 0.3119], ["O", "2a", 0.3577, 0.4593, 0.1926], ["O", "2a", 0.4675, 0.0604, 0.6976], ["O", "2a", 0.5825, 0.2893, 0.9878], ["O", "2a", 0.8933, 0.2045, 0.5146]], "relaxed_in": "r²SCAN+U (U = 2.5 eV on Fe)", "starting_structure": "a calculated one from the Alexandria database"}, "values": {"mean_charges_e": {"Ca": 1.61, "La": 2.15, "Bi": 2.13, "Fe": 1.9, "O": -1.3}, "mean_basin_volumes_Å3": {"Ca": 12.1, "La": 18.0, "Bi": 14.7, "Fe": 7.6, "O": 13.6}}, "ground_state": {"method": "r²SCAN+U", "program": "our DFT code", "energy_above_hull_meV_per_atom": 85, "magnetic_order": "ferromagnetic"}, "notes_on_the_results": {"notes": ["The remaining notes are on the crystal's structure and ground state.", "The crystal comes out as a metal with its U, which suits insulators: a U favours moments, and an order of charges or orbitals that would open a gap can be missed."]}, "run_times": {"this_property": ["Our DFT code, r²SCAN+U single point with Bader charges (20 atoms, 350 k-points, spin-polarised): 2.2 min on 16 vCPUs (AMD EPYC)."]}}